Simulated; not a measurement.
{"material": "amorphous SiO₂/largely crystalline HfO₂ with an oxide layer of Sm", "family": "dipole layers between amorphous silica and largely crystalline hafnia", "design": {"dopant": "Sm", "codopant": null, "share": 50}, "added_cations_1e14_per_cm2": {"Sm": 7.26}, "method": "Learned potentials made this structure. NEP89 quenched the two films, and PET-MAD relaxed them, and then, with every mass set to 25 u, melted the middle of the stack at 5000 K, held it at 3200 K for 4.5 ps, cooled it to 1400 K in 9 ps and then to 100 K, and relaxed it. r²SCAN in our DFT code at 500 eV (PAW, Γ point, dipole correction) then relaxed it for up to 12 steps, towards 0.12 eV/Å. Atoms tagged 0 stayed where the potentials put them, and those tagged 2 moved as one body. The undoped stacks' and crystalline oxides' values were calculated beforehand in our DFT code, with the same PAW files. A threshold shift is the vacuum step of a blank, which is the same stack with a layer of HfO₂, less this stack's. The learned potential is poor for open 4f shells, so it melted Y in place of Sm, and only the DFT relaxation tells the two apart. There Sm is trivalent, with its 4f electrons held in the core, so their levels are left out of the gap.", "check_against_measurements": "This method missed its check: for six elements, differences between mean shifts were 0.32 V off, where 0.25 was allowed and predicting no change gives 0.44. That supports a large change's direction, and not its size. The other quantities are unchecked. No measured shift was compared for Sm.", "limits": "There is no silicon channel, gate metal or fixed charge, and the layer was put at the interface by hand. The potentials have no explicit long-range electrostatics. PET-MAD's energies favour large dipoles more than r²SCAN's do, so it probably exaggerates differences between layers. The slab's free faces can set its gap. The melt's height is fixed by an assumed volume for each oxide, which the added thickness mostly repeats.", "note": "This is one small glass. Its step scatters from glass to glass by 0.6 to 1.2 V, depending on the layer, so only the mean of many is a prediction. A state's shares are as our DFT code divides it among the atoms, and another division would give other shares.", "caution": "Some of these results are doubtful; see the notes after them.", "zero_of_the_shifts": "The blank only adds HfO₂ to HfO₂, which should shift nothing, yet its vacuum step lies 0.26 ± 0.05 V from that of the stack with no layer, for an unknown cause. So the zero of these shifts is unsure by about that much, and those from the blank were mostly more negative than the measured ones.", "threshold_shift_of_all_cells_V": {"mean": -0.612, "standard_error": 0.08, "cells": 127, "mean_from_the_stack_with_no_layer": -0.344}, "r2SCAN": {"vacuum_step_hafnia_less_silica_eV": 0.069, "slab_gap_eV": 4.213, "highest_filled_state_shares": {"O": 0.95, "Si": 0.0, "Hf": 0.05, "Sm": 0.0}, "lowest_empty_state_shares": {"O": 0.69, "Si": 0.23, "Hf": 0.02, "Sm": 0.07}, "threshold_shift_V": -1.91, "largest_force_left_eV_per_angstrom": 0.075, "dopants": {"Sm": {"effective_coordination_number": 5.51, "oxygen_bond_angstrom": 2.321, "share_of_its_oxygens_on_Si": 0.33, "share_of_its_oxygens_on_Hf": 0.73}}, "Si_O_Si_bridges": 43, "oxygens_on_one_Si": 10, "O_O_bonds": 0}, "structure_from_the_learned_potentials": {"cell_angstrom": [10.5, 10.5, 29.0], "elements": "O Si O Si O O Si Si O Si O Si O O O O Si O O O O Si Si O O O Si O O O O O Si O O O O Si O O O O Si O O Si Si Si O O O Si O O Si O O O O O O Si Si O O O O O Si Si Si Si O Hf O O Hf O O O Hf Hf O O O Hf O Hf O Hf O O Hf O O O O Hf O O O O O Hf Hf O O Hf Hf O O Hf Hf O Hf O O Hf O O O O O O O O Hf O Hf O Hf O O O O O O Hf O O O Hf Hf Hf Sm Sm O O Sm Sm Sm O O O Sm O O O Sm O Sm O O O", "tags": "00111000011111000101011110011001010101110110101111110011011000000000001111222222211212111121222212111111212122222222212111122221112212121111211111111111111111111111", "positions_angstrom": [[10.264, 2.8, 5.4], [2.263, 7.018, 6.944], [1.995, 7.816, 13.356], [5.647, 9.665, 12.554], [4.343, 6.566, 13.774], [3.798, 2.827, 8.189], [10.419, 5.594, 7.439], [8.931, 3.667, 5.908], [3.517, 6.931, 5.941], [3.429, 7.482, 12.768], [6.106, 10.002, 10.988], [3.521, 2.398, 9.724], [9.087, 2.292, 9.784], [4.32, 1.032, 9.987], [2.628, 7.058, 8.524], [5.298, 7.05, 7.765], [6.586, 6.3, 8.357], [6.951, 8.956, 13.157], [7.691, 7.498, 8.422], [8.81, 6.745, 10.65], [1.378, 5.684, 6.761], [1.201, 1.754, 11.296], [4.872, 1.509, 14.505], [0.116, 2.873, 11.789], [0.446, 0.302, 11.073], [4.754, 1.205, 6.247], [3.985, 2.627, 6.584], [4.097, 8.898, 9.72], [2.336, 1.836, 12.457], [5.816, 10.239, 8.218], [1.142, 0.468, 6.03], [4.264, 8.891, 12.58], [9.658, 3.0, 8.47], [3.408, 1.006, 14.931], [2.437, 2.69, 6.036], [2.576, 4.353, 13.318], [10.167, 6.987, 8.216], [7.608, 5.738, 11.12], [3.83, 3.425, 10.99], [5.554, 0.518, 13.427], [7.506, 3.908, 5.122], [1.571, 8.495, 10.462], [5.106, 10.146, 9.711], [3.308, 9.922, 7.34], [8.38, 1.938, 12.412], [5.055, 7.336, 6.177], [0.551, 9.596, 9.92], [9.062, 7.557, 9.278], [6.52, 5.717, 9.875], [8.358, 4.303, 11.23], [9.524, 9.035, 9.81], [3.331, 3.142, 12.538], [1.452, 8.335, 6.436], [1.031, 9.946, 8.436], [2.95, 7.782, 9.955], [1.934, 2.107, 9.913], [5.306, 8.948, 5.954], [3.382, 6.859, 11.214], [6.938, 6.029, 12.526], [5.923, 6.235, 5.312], [10.247, 4.506, 8.622], [1.723, 9.815, 7.014], [6.281, 4.722, 5.883], [6.855, 5.044, 7.372], [4.933, 3.802, 5.955], [8.547, 2.899, 7.291], [9.44, 5.187, 6.218], [0.447, 2.175, 7.884], [0.943, 2.064, 6.315], [4.836, 10.209, 6.912], [2.421, 4.691, 14.948], [9.019, 2.864, 11.304], [7.699, 2.033, 19.149], [0.688, 9.112, 18.56], [0.757, 6.235, 23.815], [0.752, 8.676, 23.876], [9.506, 2.289, 23.453], [2.502, 6.284, 21.856], [4.252, 6.234, 23.813], [2.504, 1.036, 21.872], [2.503, 7.53, 23.445], [8.16, 4.972, 16.726], [9.387, 10.388, 18.22], [9.503, 9.009, 22.063], [6.102, 10.377, 18.202], [6.006, 2.288, 23.454], [6.07, 7.936, 19.391], [7.763, 8.764, 18.563], [4.31, 6.395, 17.977], [2.549, 5.876, 19.553], [6.0, 6.288, 21.855], [9.241, 6.407, 15.699], [0.756, 4.871, 22.338], [2.504, 3.754, 22.056], [7.754, 8.677, 23.878], [0.754, 3.433, 23.872], [7.768, 10.192, 20.274], [9.503, 7.532, 23.446], [4.053, 8.66, 16.329], [7.846, 6.617, 18.22], [0.981, 9.2, 16.527], [7.675, 9.099, 16.619], [2.583, 2.108, 17.561], [9.435, 5.98, 19.626], [4.254, 10.123, 22.354], [0.57, 2.25, 19.253], [9.506, 6.284, 21.859], [0.656, 3.273, 17.432], [7.755, 10.124, 22.356], [6.005, 3.759, 22.059], [7.755, 0.991, 23.831], [2.504, 2.286, 23.454], [0.754, 10.123, 22.355], [9.508, 3.754, 22.054], [7.757, 4.871, 22.335], [0.757, 0.989, 23.831], [4.252, 8.675, 23.874], [9.394, 1.154, 19.762], [4.255, 0.989, 23.83], [6.233, 6.27, 15.644], [4.322, 5.067, 20.158], [6.361, 4.488, 17.852], [0.753, 5.263, 20.255], [6.005, 9.013, 22.066], [7.757, 3.434, 23.869], [6.004, 1.04, 21.872], [6.003, 7.531, 23.445], [2.132, 7.755, 19.046], [4.243, 6.793, 15.929], [9.672, 7.964, 19.254], [4.254, 4.87, 22.337], [2.503, 9.009, 22.063], [7.758, 5.072, 20.264], [9.505, 1.035, 21.873], [0.768, 10.354, 20.203], [7.752, 6.236, 23.809], [2.482, 10.28, 18.261], [2.598, 1.249, 19.63], [4.402, 2.272, 19.445], [2.259, 6.217, 15.497], [4.253, 3.432, 23.87], [2.115, 0.492, 16.321], [6.026, 1.067, 19.775], [6.106, 5.911, 19.346], [0.584, 7.65, 14.982], [5.949, 4.804, 14.002], [4.182, 10.356, 20.23], [9.885, 4.896, 18.008], [9.536, 2.73, 14.584], [7.667, 0.957, 16.678], [8.699, 10.251, 12.885], [4.666, 2.847, 13.448], [2.222, 4.554, 18.111], [8.613, 0.81, 14.76], [7.742, 7.78, 14.906], [9.056, 2.989, 16.739], [7.824, 4.139, 14.835], [9.54, 8.634, 13.896], [4.286, 3.67, 17.668], [5.775, 1.917, 15.767], [4.261, 8.822, 18.49], [1.07, 3.943, 15.424], [3.923, 4.404, 15.584], [0.546, 1.563, 16.077]]}, "structure_after_r2SCAN": {"cell_angstrom": [10.5, 10.5, 29.0], "elements": "O Si O Si O O Si Si O Si O Si O O O O Si O O O O Si Si O O O Si O O O O O Si O O O O Si O O O O Si O O Si Si Si O O O Si O O Si O O O O O O Si Si O O O O O Si Si Si Si O Hf O O Hf O O O Hf Hf O O O Hf O Hf O Hf O O Hf O O O O Hf O O O O O Hf Hf O O Hf Hf O O Hf Hf O Hf O O Hf O O O O O O O O Hf O Hf O Hf O O O O O O Hf O O O Hf Hf Hf Sm Sm O O Sm Sm Sm O O O Sm O O O Sm O Sm O O O", "tags": "00111000011111000101011110011001010101110110101111110011011000000000001111222222211212111121222212111111212122222222212111122221112212121111211111111111111111111111", "positions_angstrom": [[10.264, 2.8, 5.4], [2.263, 7.018, 6.944], [2.184, 7.533, 13.273], [5.804, 9.409, 12.447], [4.56, 6.288, 13.644], [3.798, 2.827, 8.189], [10.419, 5.594, 7.439], [8.931, 3.667, 5.908], [3.517, 6.931, 5.941], [3.622, 7.229, 12.704], [6.138, 9.995, 10.925], [3.51, 2.327, 9.69], [9.14, 2.168, 9.726], [4.205, 0.906, 9.925], [2.628, 7.058, 8.524], [5.298, 7.05, 7.765], [6.586, 6.3, 8.357], [7.108, 8.562, 12.781], [7.691, 7.498, 8.422], [8.856, 6.607, 10.603], [1.378, 5.684, 6.761], [1.18, 1.699, 11.238], [4.992, 1.098, 14.441], [0.078, 2.779, 11.767], [0.464, 0.235, 11.021], [4.754, 1.205, 6.247], [3.985, 2.627, 6.584], [4.159, 8.802, 9.691], [2.313, 1.648, 12.39], [5.816, 10.239, 8.218], [1.142, 0.468, 6.03], [4.404, 8.672, 12.501], [9.658, 3.0, 8.47], [3.564, 0.474, 14.762], [2.437, 2.69, 6.036], [2.728, 4.107, 13.234], [10.167, 6.987, 8.216], [7.65, 5.614, 11.085], [3.922, 3.262, 10.975], [5.882, 0.122, 13.516], [7.506, 3.908, 5.122], [1.643, 8.452, 10.473], [5.105, 10.09, 9.692], [3.308, 9.922, 7.34], [8.341, 1.734, 12.302], [5.055, 7.336, 6.177], [0.603, 9.515, 9.907], [9.062, 7.504, 9.286], [6.519, 5.722, 9.88], [8.288, 4.124, 11.05], [9.567, 8.949, 9.87], [3.414, 2.861, 12.485], [1.452, 8.335, 6.436], [1.031, 9.946, 8.436], [3.01, 7.708, 9.963], [1.906, 2.136, 9.881], [5.306, 8.948, 5.954], [3.485, 6.694, 11.115], [7.146, 5.805, 12.569], [5.923, 6.235, 5.312], [10.247, 4.506, 8.622], [1.723, 9.815, 7.014], [6.281, 4.722, 5.883], [6.855, 5.044, 7.372], [4.933, 3.802, 5.955], [8.547, 2.899, 7.291], [9.44, 5.187, 6.218], [0.447, 2.175, 7.884], [0.943, 2.064, 6.315], [4.836, 10.209, 6.912], [2.614, 4.316, 14.881], [8.975, 2.705, 11.252], [8.0, 1.486, 19.04], [0.988, 8.573, 18.473], [1.072, 5.654, 23.685], [1.067, 8.096, 23.747], [9.822, 1.708, 23.324], [2.818, 5.703, 21.726], [4.568, 5.653, 23.684], [2.819, 0.456, 21.742], [2.818, 6.949, 23.316], [8.444, 4.491, 16.627], [9.674, 9.85, 18.094], [9.818, 8.428, 21.934], [6.419, 9.842, 18.075], [6.321, 1.708, 23.324], [6.429, 7.381, 19.303], [8.081, 8.221, 18.407], [4.593, 5.885, 17.848], [2.853, 5.314, 19.415], [6.316, 5.707, 21.726], [9.394, 5.903, 15.474], [1.071, 4.29, 22.208], [2.819, 3.174, 21.927], [8.07, 8.096, 23.749], [1.07, 2.852, 23.743], [8.077, 9.632, 20.145], [9.819, 6.952, 23.317], [4.375, 8.203, 16.161], [8.159, 6.091, 18.088], [1.223, 8.73, 16.452], [7.972, 8.562, 16.462], [2.836, 1.566, 17.452], [9.761, 5.448, 19.514], [4.569, 9.542, 22.225], [0.841, 1.713, 19.146], [9.822, 5.704, 21.73], [0.934, 2.756, 17.348], [8.07, 9.544, 22.227], [6.321, 3.178, 21.929], [8.071, 0.41, 23.702], [2.82, 1.706, 23.325], [1.069, 9.542, 22.225], [9.823, 3.174, 21.925], [8.073, 4.29, 22.206], [1.073, 0.409, 23.701], [4.567, 8.094, 23.745], [9.689, 0.593, 19.654], [4.571, 0.408, 23.7], [6.413, 5.717, 15.554], [4.637, 4.515, 20.016], [6.718, 3.967, 17.756], [1.062, 4.685, 20.124], [6.32, 8.432, 21.937], [8.073, 2.853, 23.739], [6.32, 0.46, 21.742], [6.319, 6.95, 23.316], [2.389, 7.189, 18.935], [4.469, 6.328, 15.803], [9.973, 7.422, 19.126], [4.569, 4.29, 22.208], [2.818, 8.428, 21.934], [8.088, 4.526, 20.134], [9.82, 0.455, 21.744], [1.054, 9.806, 20.094], [8.068, 5.655, 23.68], [2.753, 9.756, 18.169], [2.902, 0.711, 19.533], [4.702, 1.699, 19.323], [2.463, 5.825, 15.43], [4.569, 2.851, 23.741], [2.347, -0.015, 16.236], [6.333, 0.513, 19.665], [6.43, 5.37, 19.255], [0.696, 7.237, 14.864], [6.171, 4.242, 13.893], [4.496, 9.819, 20.126], [10.205, 4.426, 17.857], [9.858, 2.327, 14.415], [7.981, 0.463, 16.56], [8.89, 9.891, 12.575], [4.719, 2.357, 13.316], [2.508, 4.03, 17.96], [8.906, 0.356, 14.549], [7.823, 7.295, 14.602], [9.347, 2.515, 16.636], [8.055, 3.624, 14.749], [9.669, 8.182, 13.6], [4.638, 3.114, 17.483], [5.825, 1.638, 15.706], [4.564, 8.27, 18.386], [1.337, 3.472, 15.348], [4.135, 4.001, 15.4], [0.791, 1.061, 15.97]]}, "notes_on_the_results": {"known_limit": "Where our DFT code holds a lanthanide's 4f shell in the core, it uses pslibrary's PAW files with an added f projector. That projector was set by agreement with VASP, so a repeat in VASP isn't wholly independent. "}, "run_times": ["melt and quench of 2 cells with the learned potential PET-MAD, 64 runs (164 atoms): 2,172 to 5,386 s each on 4 vCPUs (AMD EPYC, Intel Xeon).", "r²SCAN relaxation in our DFT code, 128 runs (164 atoms): 154 to 1,190 s each on 16 vCPUs (AMD EPYC, Intel Xeon).", "HSE06 single point in our DFT code, 4 runs (164 atoms): 457 to 624 s each on 16 vCPUs (AMD EPYC)."]}